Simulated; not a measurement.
{"formula": "K2Cu3CdF12", "space_group": "R-3m", "property": "relaxed structure and formation energy", "method": {"name": "r²SCAN", "program": "dft", "known_error": "On oxides and halides in our tests, it missed measured formation enthalpies by 0.07 eV per atom and volumes by 1% on average. Its competing phases and elements may have used any of our builds. Put on one zero, their energies agreed within 0.13 meV per atom in nine of ten, but about one magnetic run in fifty ended in another state."}, "notes": ["A learned potential took the relaxation's first steps, and DFT finished it. No distortion of lower symmetry was looked for, except any that an order of spins or orbitals brings, so the crystal may be unstable against one.", "The hull is built from a list of measured and predicted phases of these elements, in the same method. Most of those were relaxed by a learned potential and then loosely by DFT, which in a few left the potential's cell as it was.", "In our tests the cohesive energies of 22 transition metals missed by 0.4 eV per atom on average, and a compound carries its elements' errors in proportion.", "The states at the Fermi level are averaged over about 0.1 eV.", "A label such as F1 counts that element's sites, in the structure's order.", "The formation energy is relative to bcc K, fcc Cu, hcp Cd and F₂ molecules.", "Our list of phases has no other structure of this formula, so none was compared.", "Without a U, r²SCAN can turn an insulating oxide or halide with moments into a metal.", "r²SCAN can give a metal moments that are too large, or that the real one lacks, and can choose the wrong order."], "caution": "Some of these results are doubtful; see the notes after them.", "structure": {"cell": {"a": 7.307, "c": 16.87}, "sites": [["K", "6c", 0, 0, 0.3788], ["Cu", "9d", 0.5, 0, 0.5], ["Cd", "3a", 0, 0, 0], ["F", "18h", 0.1289, 0.8711, 0.1669], ["F", "18h", 0.1627, 0.8373, 0.9446]], "relaxed_in": "r²SCAN", "before_relaxation": {"source": "a calculated one from the Alexandria database", "space_group": "R-3m", "cell": {"a": 7.42, "c": 17.284}, "sites": [["K", "6c", 0, 0, 0.3757], ["Cu", "9d", 0.5, 0, 0.5], ["Cd", "3a", 0, 0, 0], ["F", "18h", 0.1284, 0.8716, 0.1681], ["F", "18h", 0.1618, 0.8382, 0.9445]]}}, "values": {"formation_energy_eV_per_atom": -2.187, "energy_above_hull_meV_per_atom": 12, "cohesive_energy_eV_per_atom": 3.58, "band_gap_eV": 0.0, "states_at_fermi_level_per_eV_per_atom": 0.22, "unenhanced_sommerfeld_coefficient_mJ_per_K2_per_mol_of_atoms": 0.51, "density_g_per_cm3": 3.89, "volume_Å3_per_atom": 14.45, "magnetic_order": "ferrimagnetic", "kind_of_order_is_decided_in_this_method": false, "net_moment_μB_per_formula_unit": 1.44, "dimensions_of_bonding": 3, "is_polar": false, "nearest_neighbours_Å": {"Cu–F": 1.88, "Cd–F": 2.26, "K–F": 2.75}, "neighbours": {"K": "9 F (3 at 2.75, 3 at 3.29 and 3 at 3.30 Å) [6 more F at 3.66 Å]", "Cu": "6 F (2 at 1.88 and 4 at 1.92 Å) [CuF₆ octahedron, angles 85 to 95°]", "Cd": "6 F at 2.26 Å", "F1": "2 Cu at 1.92 Å (145° apart) and 2 K at 3.29 and 3.30 Å", "F2": "1 Cu at 1.88 Å, 1 Cd at 2.26 Å (Cu–F–Cd 116°) and 1 K at 2.75 Å"}, "shortest_distances_of_other_pairs_Å": {"Cu–Cd": 3.51, "Cu–Cu": 3.65}, "lowest_mixture_of_other_formulas": [{"formula": "K3Cu5F15", "space_group": "P4/mbm", "share_of_atoms": 0.426, "formation_energy_eV_per_atom": -2.174, "structure_is_by_analogy": true}, {"formula": "KCuF4", "space_group": "Cmcm", "share_of_atoms": 0.333, "formation_energy_eV_per_atom": -2.201, "structure_is_from": "our own calculations"}, {"formula": "CdF2", "space_group": "Fm-3m", "share_of_atoms": 0.167, "formation_energy_eV_per_atom": -2.495, "structure_is_from": "the Materials Project"}, {"formula": "CuF3", "space_group": "R-3c", "share_of_atoms": 0.074, "formation_energy_eV_per_atom": -1.662, "structure_is_from": "our own calculations"}], "energy_above_that_mixture_meV_per_atom": 12}, "notes_on_the_results": {"notes": ["Through its 6 F, Cu shares corners with 4 Cu (Cu–F–Cu 145°) and 2 Cd. Through its 6 F, Cd shares corners with 6 Cu. That count leaves out K.", "The magnetic order is undecided, since the lowest states are too close to rank with confidence.", "A non-collinear magnetic order, of which none was calculated, is likely to be lower.", "In its magnetic order, a distortion strains the crystal by up to 1.3% and shifts atoms by up to 0.08 Å, which is averaged out in the structure that is given. Before that averaging, 2/3 of Cu has 6 F (2 at 1.88, 2 at 1.89 and 2 at 1.94 Å) and 1/3 has 6 F (2 at 1.87 and 4 at 1.91 Å).", "Its Fermi level lies about 0.5 eV above a gap of about 0.4 eV, with 1 electron between them for every 18 atoms."]}, "run_times": {"relaxation_and_ground_state": ["The learned potential PET-MAD, first guess at the structure, which DFT may not use (18 atoms): 18 s on 4 vCPUs (AMD EPYC).", "r²SCAN single point, 3 runs (18 atoms): from 13 s (4×4×4 k-mesh, light settings) to 26 s (50 k-points, spin-polarised) on 4 vCPUs (Intel Xeon), summing to 62 s.", "r²SCAN single point, 10 runs (spin-polarised): from 4 s (18 atoms, 4×4×4 k-mesh, light settings) to 40 s (36 atoms, 242 k-points) on 16 vCPUs, summing to 2.7 min.", "r²SCAN relaxation, 3 runs (spin-polarised): from 35 s (18 atoms, 175 k-points, 7 steps) to 91 s (36 atoms, 108 k-points, 7 steps) on 16 vCPUs (Intel Xeon), summing to 3.2 min.", "r²SCAN single point with band energies, 3 runs (18 atoms, 484 k-points, spin-polarised): from 21 s (bands at 15 k-points) to 78 s (bands at 25 k-points) on 16 vCPUs, summing to 2.2 min.", "Together these used 2.3 vCPU-hours."]}}